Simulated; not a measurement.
{"formula": "NaLi2HfF8", "space_group": "I-4", "property": "band gap", "method": {"name": "HSE06, without phonons or spin–orbit coupling", "program": "The DFT code, with its own PAW data", "known_error": "We have no test on such magnets, and in our tests on 44 magnetic insulators of 3d metals HSE06 missed the measured gap by 0.7 eV on average."}, "notes": ["The remaining notes are on the crystal's structure and ground state.", "r²SCAN can give a metal moments that are too large, or that the real one lacks, and can choose the wrong order."], "caution": "The crystal's structure or ground state is in some doubt; see the notes after the results.", "structure": {"cell": {"a": 5.147, "c": 10.354}, "sites": [["Na", "2a", 0, 0, 0], ["Li", "2b", 0, 0, 0.5], ["Li", "2c", 0, 0.5, 0.25], ["Hf", "2d", 0, 0.5, 0.75], ["F", "8g", 0.1369, 0.2951, 0.5849], ["F", "8g", 0.1873, 0.7848, 0.1872]], "relaxed_in": "r²SCAN", "starting_structure": "a calculated one from the Alexandria database"}, "values": {"band_gap_eV": 0.18, "gap_type": null, "least_direct_gap_eV": null, "sizes_of_the_largest_moments_within_atomic_spheres_μB": {"F": 0.2}}, "ground_state": {"method": "r²SCAN", "program": "dft", "energy_above_hull_meV_per_atom": 58, "band_gap_eV": 0.0, "band_gap_with_spin_orbit_eV": 0.0, "magnetic_order": "ferromagnetic", "kind_of_order_is_decided_in_this_method": false}, "notes_on_the_results": {"notes": ["By itself the majority spin has a gap of 10.01 eV, and the minority spin one of 0.18.", "The band edges were sought over the whole zone, but the least direct gap wasn't.", "HSE06's state is the lowest that the DFT code found in a search among other orbitals, spin states and valences, in the ground state's cell and magnetic order.", "It lies 2.7 meV per atom below the state that HSE06 reaches without a search, which has no gap.", "Its electrons have less symmetry than the structure, which wasn't relaxed in that state.", "A distortion would probably widen the gap.", "The search can miss a lower state, and doesn't try orders of the charges or orbitals that need a larger cell.", "The gap is from a k-mesh of 128 points, and changes by under 1% on one of 363.", "The remaining notes are on the crystal's structure and ground state.", "The magnetic order is undecided, since a rougher run with opposed spins, which are slight within the atomic spheres, ended near or below parallel spins and wasn't followed up.", "The ground state's Fermi level lies about 0.1 eV below a gap of about 7.8 eV, with 1 hole between them for every 12 atoms. The crystal's carriers and moments are those of holes in its anions' p bands. A functional without exact exchange spreads such holes too far, and so can a hybrid on the same symmetric structure. A real crystal would probably trap them, on single anions or in bonds between two, and not be a magnetic metal."]}, "run_times": {"this_property": ["HSE06 single point (12 atoms, 128 k-points, spin-polarised): 87 s on 16 vCPUs (Intel Xeon).", "HSE06 search for a lower state of the electrons (12 atoms, 128 k-points, spin-polarised): 29 min on 16 vCPUs (Intel Xeon).", "HSE06 single point with a search for the band edges (12 atoms, 128 k-points, spin-polarised): 2.5 min on 16 vCPUs (Intel Xeon).", "HSE06 single point with a search for the band edges, on a denser k-mesh (12 atoms, 363 k-points, spin-polarised): 8.3 min on 16 vCPUs (Intel Xeon).", "Together these used 11 vCPU-hours."]}}